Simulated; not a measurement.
{"formula": "Y2Pt3AuSn4", "space_group": "P-4m2", "property": "Mössbauer parameters", "of": {"nucleus": "119Sn"}, "method": {"name": "r²SCAN", "program": "dft", "known_error": "In our tests its isomer shifts missed 27 measured ones by 0.12 mm/s on average, and its splittings were typically a quarter off, and too large for tin(II)."}, "notes": ["The parameters are for atoms at rest. Velocities are for the γ ray of 23.87 keV. The splitting has the sign of eQVzz, for the excited level's tabulated quadrupole moment Q of −132 mb (Stone, IAEA, INDC(NDS)-0833, 2021). A site's number counts its element's sites in the structure's order.", "The isomer shift is against CaSnO₃ or SnO₂, from the density at the nucleus by a straight line that is fitted to the measured shifts of 27 sites. How well it ranks similar crystals hasn't been tested.", "Spin–orbit coupling is left out, which can move the gradients at and beside Pt, Au and Sn. In our tests it moved some heavy elements' by next to nothing, and Bi's in Bi₂Se₃ by over half."], "values": {"sites": {"Sn1": {"isomer_shift_mm_per_s": 1.5, "quadrupole_splitting_mm_per_s": 0.54, "Vzz_1e21_V_per_m2": -6.5, "asymmetry": 0, "Vzz_axis": "along c"}, "Sn2": {"isomer_shift_mm_per_s": 1.51, "quadrupole_splitting_mm_per_s": 0.53, "Vzz_1e21_V_per_m2": -6.37, "asymmetry": 0, "Vzz_axis": "along c"}, "Sn3": {"isomer_shift_mm_per_s": 1.52, "quadrupole_splitting_mm_per_s": -0.3, "Vzz_1e21_V_per_m2": 3.62, "asymmetry": 0.04, "Vzz_axis": "at right angles to c"}}, "mean_isomer_shift_mm_per_s": 1.51}, "structure": {"cell": {"a": 4.483, "c": 10.978}, "sites": [["Y", "2g", 0, 0.5, 0.2362], ["Pt", "1a", 0, 0, 0], ["Pt", "2g", 0, 0.5, 0.6311], ["Au", "1b", 0.5, 0.5, 0], ["Sn", "1c", 0.5, 0.5, 0.5], ["Sn", "1d", 0, 0, 0.5], ["Sn", "2g", 0, 0.5, 0.8645]], "relaxed_in": "r²SCAN", "starting_structure": "a guess, made by putting other elements into a known structure and scaling its cell"}, "ground_state": {"method": "r²SCAN", "program": "dft", "energy_above_hull_meV_per_atom": 126, "magnetic_order": "none"}, "notes_on_the_results": {"notes": ["By Löwdin's projections, Sn1's valence shell holds 1.35 s and 2.84 p electrons, of which the p orbital along the axis of Vzz holds 1.07 electrons, and the two across it 0.88 each on average; Sn2's valence shell holds 1.36 s and 2.84 p electrons, of which the p orbital along the axis of Vzz holds 1.07 electrons, and the two across it 0.88 each on average; Sn3's valence shell holds 1.41 s and 3.10 p electrons, of which the p orbital along the axis of Vzz holds 1.06 electrons, and the two across it 1.02 each on average. These counts move charge from anions to cations, so they compare only between sites with like neighbours, and to about 0.03 electron. In our tests an imbalance of under 0.2 electron followed the gradient poorly. In a few test crystals an s electron was worth about +3.6 mm/s of shift, and a p electron −0.4."]}, "run_times": {"this_property": ["r²SCAN single point with electric field gradients (10 atoms, 1,690 k-points): 25 s on 16 vCPUs (AMD EPYC).", "r²SCAN single point with electric field gradients (10 atoms, 784 k-points): 47 s on 4 vCPUs (AMD EPYC).", "r²SCAN single point (10 atoms, 384 k-points): 42 s on 4 vCPUs (AMD EPYC).", "Together these used 13 vCPU-minutes."]}}